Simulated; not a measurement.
{"formula": "AgH3C5O3S", "space_group": "P-1", "property": "dielectric response", "method": {"name": "r²SCAN perturbation theory, at 0 K", "program": "dft", "known_error": "In our tests against measurements, in r²SCAN, electronic permittivities under 5, in transition metals' compounds, were typically 10% off (4 crystals), and static ones under 20 were 4% off (85, mostly measured at room temperature), but no tested crystal was molecular or hydrogen-bonded."}, "notes": ["Harmonic stretches of bonds to H lie several per cent above the real ones.", "Any group that turns in the real crystal, and would add to the static permittivity, is held here in one orientation.", "The indices and the reflectance, at normal incidence, hold well below the gap and above the vibrations, and the polarisability is by Clausius and Mossotti's relation. A single permittivity is a mean over directions, and the single index and the reflectance follow from the mean electronic permittivity. The principal indices are listed lowest first, and the birefringence is their spread.", "Tensors have x along a and y in the plane of a and b, and a Born tensor is that of the atom at its site's listed position, with a row for each direction of the field. An element's sites are numbered in the structure's order.", "The listed frequencies are harmonic, at Γ and transverse, with each degenerate set given once. Stability away from Γ wasn't calculated.", "The remaining notes are on the crystal's structure and ground state.", "r²SCAN puts Cu's and Ag's filled d levels too high, so such a compound's gap is typically 0.6 to 1.1 eV too narrow, and can close."], "structure": {"cell": {"a": 5.16, "b": 7.613, "c": 7.702, "alpha": 94.37, "beta": 106.73, "gamma": 94}, "sites": [["Ag", "2i", 0.205, 0.2636, 0.4026], ["H", "2i", 0.3083, 0.4316, 0.9767], ["H", "2i", 0.4026, 0.7066, 0.763], ["H", "2i", 0.4575, -0.0069, 0.2986], ["C", "2i", 0.0156, 0.2096, 0.8893], ["C", "2i", 0.0781, 0.9619, 0.0782], ["C", "2i", 0.2453, 0.3016, 1.0053], ["C", "2i", 0.3219, 0.0576, 0.1932], ["C", "2i", 0.4027, 0.2258, 0.1576], ["O", "2i", -0.0045, 0.5224, 0.3002], ["O", "2i", 0.1302, 0.8173, 0.4638], ["O", "2i", 0.432, 0.6797, 0.3145], ["S", "2i", 0.1493, 0.6937, 0.3122]], "relaxed_in": "r²SCAN", "starting_structure": "a measured one from the Crystallography Open Database"}, "values": {"static_permittivity": 5.1, "electronic_permittivity": 3.37, "ionic_permittivity": 1.74, "refractive_index": 1.83, "principal_refractive_indices": [1.638, 1.887, 1.963], "birefringence": 0.325, "reflectance_below_the_gap": 0.087, "electronic_polarisability_Å3_per_formula_unit": 15.1, "static_permittivity_tensor": [[4.53, 0.13, 0.3], [0.13, 5.54, -0.12], [0.3, -0.12, 5.24]], "electronic_permittivity_tensor": [[2.86, 0.25, 0.32], [0.25, 3.51, -0.01], [0.32, -0.01, 3.73]], "born_charges_e": [{"site": "Ag", "mean": 1.23, "tensor": [[1.27, 0.04, 0.23], [-0.14, 1.23, -0.27], [-0.04, -0.12, 1.2]]}, {"site": "H1", "mean": 0.15, "tensor": [[0.18, -0.02, -0.01], [-0.02, 0.11, 0.04], [0.01, 0.02, 0.17]]}, {"site": "H2", "mean": 0.15, "tensor": [[0.15, 0.01, 0], [0.01, 0.18, 0.01], [-0.04, 0, 0.13]]}, {"site": "H3", "mean": 0.16, "tensor": [[0.14, 0.02, 0.01], [0.03, 0.16, -0.03], [-0.03, 0.02, 0.17]]}, {"site": "C1", "mean": -0.28, "tensor": [[-0.27, 0.03, 0.05], [-0.04, -0.32, -0.02], [-0.1, 0.08, -0.25]]}, {"site": "C2", "mean": -0.05, "tensor": [[0.01, 0.09, -0.08], [0.19, 0.06, 0.2], [-0.14, 0.09, -0.23]]}, {"site": "C3", "mean": -0.1, "tensor": [[-0.15, 0.09, -0.09], [-0.13, 0, -0.09], [-0.06, 0.07, -0.15]]}, {"site": "C4", "mean": 0.01, "tensor": [[0.01, 0.06, -0.01], [-0.05, 0.01, 0.19], [0.08, 0.11, 0.02]]}, {"site": "C5", "mean": 0.0, "tensor": [[0.03, -0.15, 0.04], [0.04, -0.24, 0.05], [-0.01, -0.08, 0.2]]}, {"site": "O1", "mean": -1.56, "tensor": [[-1.05, -0.29, 0.02], [-0.39, -2.66, 0.22], [0.01, 0.05, -0.99]]}, {"site": "O2", "mean": -1.6, "tensor": [[-1.28, 0.2, 0.42], [0.07, -1.2, -0.17], [0.55, -0.41, -2.3]]}, {"site": "O3", "mean": -1.57, "tensor": [[-2.15, 0.13, -0.32], [0.12, -1.08, 0.1], [-0.68, 0.03, -1.48]]}, {"site": "S", "mean": 3.45, "tensor": [[3.09, -0.21, -0.28], [0.31, 3.75, -0.23], [0.44, 0.14, 3.52]]}], "infrared_active_frequencies_cm-1": [74, 82, 97, 141, 163, 194, 212, 257, 320, 348, 373, 473, 519, 569, 595, 595, 667, 760, 801, 834, 936, 1002, 1020, 1063, 1151, 1167, 1194, 1215, 1246, 1372, 1412, 1504, 1597, 3179, 3197, 3240], "permittivity_that_each_adds": [0.33, 0.28, 0.48, 0.01, 0.04, 0.1, 0.02, 0.01, 0.02, 0.03, 0.0, 0.01, 0.03, 0.03, 0.07, 0.03, 0.0, 0.01, 0.0, 0.01, 0.0, 0.0, 0.06, 0.0, 0.05, 0.02, 0.06, 0.01, 0.0, 0.0, 0.0, 0.0, 0.0, 0.0, 0.0, 0.0], "other_optical_frequencies_cm-1": [41, 54, 63, 84, 115, 146, 160, 204, 223, 310, 320, 344, 471, 486, 520, 537, 568, 573, 644, 773, 836, 844, 939, 991, 1007, 1060, 1090, 1147, 1177, 1192, 1231, 1367, 1419, 1468, 1577, 1615, 3179, 3195, 3239], "highest_polar_longitudinal_frequency_cm-1": 3240}, "ground_state": {"method": "r²SCAN", "program": "dft", "energy_above_hull_meV_per_atom": 251, "magnetic_order": "none"}, "notes_on_the_results": {"notes": ["Of the 1.74 that the ions add to the mean permittivity, 0.48 comes from the vibration at 97 cm⁻¹ (kinetic energy 41% O, 35% Ag, 12% C and 11% S), 0.33 from that at 74 cm⁻¹ (44% Ag, 32% O and 17% C) and 0.28 from that at 82 cm⁻¹ (47% Ag, 30% O and 12% C). The polar vibrations' mean frequency, weighted by what each adds and taken over inverse squares, is 105 cm⁻¹.", "The lowest optical vibration's kinetic energy is 67% Ag and 15% O, and the highest one's 92% H.", "The structure's symmetry forbids piezoelectricity."]}, "run_times": {"this_property": ["r²SCAN DFPT Γ-point phonons, permittivity and Born charges with their ground state (26 atoms, 60 k-points, further k-points of its own for the field's response): 80 s on 16 vCPUs (Intel Xeon)."]}}